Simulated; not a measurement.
{"formula": "LaScFe2Ge2C", "space_group": "Cm", "property": "magnetic ground state among collinear orders", "method": {"name": "r²SCAN", "program": "dft", "known_error": "On metals of V to Ni other than oxides and halides in our tests, it told rightly whether a magnet has a net moment or is an antiferromagnet in 82 of 96, made strong magnets' net moments 14% too large on average, and gave moments to 13 of 22 that have no magnetic order. Its competing phases and elements may have used any of our builds. Put on one zero, their energies agreed within 0.13 meV per atom in nine of ten, but about one magnetic run in fifty ended in another state."}, "notes": ["The moments are spins alone, and a site's is that within a sphere whose radius is about 0.4 of its atom's shortest bond.", "A label such as Fe1 counts that element's sites, in the structure's order.", "r²SCAN puts the magnetic metals Cr, Fe and Co too low in energy beside many of their compounds, so one that has been made can seem unstable, most of all where that element is among its competing phases.", "Plain r²SCAN's moments in the antiferromagnetic metals that we tested were about right where the measured ones are large, but 1 to 2 μB too high where those are about 2 μB or less. Plain r²SCAN also gives moments, small or large, to many metals that have no magnetic order."], "caution": "Some of these results are doubtful; see the notes after them.", "structure": {"cell": {"a": 11.007, "b": 3.999, "c": 7.017, "beta": 129.9}, "sites": [["La", "2a", 0, 0, 0], ["Sc", "2a", 0.1125, 0, 0.5717], ["Fe", "2a", 0.3704, 0, 0.211], ["Fe", "2a", 0.7608, 0, 0.3903], ["Ge", "2a", 0.4035, 0, 0.5843], ["Ge", "2a", 0.7205, 0, -0.0041], ["C", "2a", 0.5738, 0, 0.3312]], "relaxed_in": "r²SCAN", "starting_structure": "a calculated one from the Open Quantum Materials Database"}, "values": {"magnetic_order": "antiferromagnetic", "kind_of_order_is_decided_in_this_method": true, "net_moment_μB_per_formula_unit": 0.0, "site_moments_μB": {"Fe1": [2.01, -2.01], "Fe2": [1.99, -1.99]}, "list_of_orders": [{"order": "the ground state's order (spins opposed in half of the Fe1–Fe2 pairs at 2.98 Å, all at 3.61 Å and none at 5.35 Å)", "energy_meV_per_magnetic_atom": -43}, {"order": "spins opposed in half of the Fe1–Fe2 pairs at 2.98 Å, all at 3.61 Å and all at 5.35 Å", "energy_meV_per_magnetic_atom": -21}, {"order": "spins opposed in all of the Fe1–Fe2 pairs at 2.98 Å, all at 3.61 Å and none at 5.35 Å", "energy_meV_per_magnetic_atom": -7.3}, {"order": "spins opposed in all of the Fe1–Fe2 pairs at 2.98 Å, all at 3.61 Å and all at 5.35 Å", "energy_meV_per_magnetic_atom": 0}]}, "ground_state": {"method": "r²SCAN", "program": "dft", "energy_above_hull_meV_per_atom": 92}, "notes_on_the_results": {"notes": ["By their coarse meshes of k-points, the list's energies can be several meV off.", "Spins are opposed in half of the Fe1–Fe2 pairs at 3.00 Å and in all at 3.62 Å. The spins form (110) layers 1.4 to 2.2 Å apart, two up and two down.", "This is the lowest state found from 20 collinear starts. The list's distances and energies, per Fe, are from rougher runs with fewer k-points, on the structure relaxed from parallel spins. With the two compared states relaxed and with the full k-points, this state lies 54 meV per Fe below the state that parallel spins led to. Some spins of a parallel start turned over by themselves, so there is no relaxed parallel state to compare with. The list leaves out further states, from +46 up.", "In its magnetic order, a distortion strains the crystal by up to 0.2% and shifts atoms by up to 0.02 Å, which is averaged out in the structure that is given."]}}